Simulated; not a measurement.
{"formula": "LaRu2Ga2B", "space_group": "P4/mmm", "property": "orbital make-up of the electronic states", "method": {"name": "r²SCAN, with Löwdin's projections of the states", "program": "our DFT code", "known_error": "In our tests on 61 crystals, our DFT code and VASP agreed within 0.05 eV on a centre and 1 point on a share nine times in ten, but another choice of orbitals often changes a share by 10 to 60% of itself, and typically moves a centre by 0.1 eV, or by 0.3 for an early metal's d and 0.7 for a metal's p."}, "notes": ["Our DFT code projects the states on free atoms' orbitals, made orthogonal by Löwdin's method, and our own script averages over energy, so counts and shares are approximate.", "A shell's centre is the mean energy of the middle 80% of its filled states, over all its element's atoms, and its marks are the means around their 10% and 90% points. Its count includes its share of the bonds, so a formally empty shell has one too.", "Energies are from the Fermi level, and states are counted down to −12 eV, or −17 for La 5d, Ga 4s, Ga 4p and B 2p. A shell may have gaps between its marks, so its centre is a mean and needn't be a level. Weight in a distant band can pull a mark far out, and the centre too.", "Densities of states are of both spins, and are converged to about 5%, except beside narrow peaks and in dips. Those at the Fermi level are averaged over about 0.1 eV, so beside a steep edge they take in its tail.", "The rest of the states lies in shells that aren't named, such as most elements' outer s, or in no orbital, as between the atoms. Most metals' empty p shells aren't projected on, so their neighbours' counts and shares take in part of that weight.", "The d shell of La is wide enough to take in part of the neighbours' states, so its weight in the filled states and at the Fermi level can be too high.", "The f shell of La is empty in the free atom, so its count is mixed in from other states, and its weight in the filled states and at the Fermi level depends much on the projection."], "structure": {"cell": {"a": 4.197, "c": 5.629}, "sites": [["La", "1a", 0, 0, 0], ["Ru", "2e", 0, 0.5, 0.5], ["Ga", "2h", 0.5, 0.5, 0.2373], ["B", "1b", 0, 0, 0.5]], "relaxed_in": "r²SCAN", "starting_structure": "a calculated one from the Alexandria database"}, "values": {"filled_shells": {"La 5d": {"electrons_per_atom": 2.0, "centre_eV": -2.95, "lower_mark_eV": -7.4, "upper_mark_eV": -0.6}, "La 4f": {"electrons_per_atom": 0.2, "centre_eV": -1.67, "lower_mark_eV": -5.1, "upper_mark_eV": -0.2}, "Ru 4d": {"electrons_per_atom": 7.3, "centre_eV": -2.68, "lower_mark_eV": -5.6, "upper_mark_eV": -0.9}, "Ga 4s": {"electrons_per_atom": 1.1, "centre_eV": -6.86, "lower_mark_eV": -8.4, "upper_mark_eV": -3.7}, "Ga 4p": {"electrons_per_atom": 2.0, "centre_eV": -2.92, "lower_mark_eV": -6.9, "upper_mark_eV": -0.8}, "B 2p": {"electrons_per_atom": 2.2, "centre_eV": -3.74, "lower_mark_eV": -6.2, "upper_mark_eV": -1.6}}, "states_at_the_fermi_level_per_eV_per_atom": 0.24, "mean_states_per_eV_per_atom_in_ranges_from_the_fermi_level": {"−1.5 to 0 eV": 0.6, "−0.3 to 0 eV": 0.34, "0 to 0.3 eV": 0.18, "0 to 1.5 eV": 0.48}, "shares_at_the_fermi_level_percent": {"Ru 4d": 43, "Ga 4p": 21, "La 5d": 21, "La 4f": 4, "Ga 4s": 3, "B 2p": 2, "the rest": 5}, "states_at_the_fermi_level_per_eV_per_atom_of_its_element": {"La 5d": 0.3, "La 4f": 0.052, "Ru 4d": 0.31, "Ga 4s": 0.024, "Ga 4p": 0.15, "B 2p": 0.032}}, "ground_state": {"method": "r²SCAN", "program": "our DFT code", "energy_above_hull_meV_per_atom": 0, "magnetic_order": "none"}, "notes_on_the_results": {"notes": ["Within 1.5 eV of the Fermi level the density of states, per eV and atom and averaged over about 0.1 eV, is highest (1.18) at the upper end of that range. Within 1.5 eV of the Fermi level it is lowest (0.17) at +0.20 eV."]}, "run_times": {"this_property": ["Our DFT code, r²SCAN single point with density of states (6 atoms, 567 k-points, 3,072-point k-mesh for the density of states): 31 s on 4 vCPUs (AMD EPYC)."]}}